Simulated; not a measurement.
{"formula": "La3BiTe3", "space_group": "R-3", "property": "spin–orbit splittings at the band edges", "method": {"name": "r²SCAN with spin–orbit coupling", "program": "dft", "known_error": "In our tests on 11 semiconductors with no atom heavier than tellurium, r²SCAN's split-off energies were typically 5% under the measured ones (in Carrier and Wei, arXiv:cond-mat/0403409), while its gaps are usually too narrow, and its spin splittings have had only one test against measurement (Sakano et al., arXiv:1205.3005)."}, "notes": ["The bands, and so the gap, were made self-consistent with spin–orbit coupling, with no atom moved.", "The crystal has an inversion, which with time reversal keeps every level twofold, so no band's spins are split.", "Coordinates of k are in the reciprocal axes of the conventional cell.", "The remaining notes are on the crystal's structure and ground state.", "The ground state's two gaps alone don't show whether spin–orbit coupling has inverted the bands.", "Without spin–orbit coupling, the gap in r²SCAN+rVV10 of a compound of Pb, Bi or Po can be far wider than the real one, as it is in PbTe and Bi₂Te₃.", "With spin–orbit coupling a gap in r²SCAN+rVV10 is usually too narrow, unless the bands are inverted, so it needn't be nearer the real one than the gap without."], "caution": "Some of these results are doubtful; see the notes after them.", "structure": {"cell": {"a": 9.545, "c": 19.482}, "sites": [["La", "18f", 0.0128, 0.3855, 0.4215], ["Bi", "6c", 0, 0, 0.1613], ["Te", "18f", 0.0094, 0.2748, 0.5916]], "relaxed_in": "r²SCAN+rVV10", "starting_structure": "a calculated one from the Alexandria database"}, "values": {"r²SCAN_gap_without_the_coupling_eV": 0.69, "r²SCAN_gap_with_the_coupling_eV": 0.37, "valence_top_at": "zone-boundary point k = (0, 0, 1.5)", "conduction_bottom_at": "near k = (0, 0, 1.14)", "valence_spin_splitting_meV": 0, "valence_spin_splitting_coefficient_α_eV_Å": 0, "conduction_spin_splitting_meV": 0, "conduction_spin_splitting_coefficient_α_eV_Å": 0}, "ground_state": {"method": "r²SCAN+rVV10", "program": "dft", "energy_above_hull_meV_per_atom": 106, "magnetic_order": "none"}, "notes_on_the_results": {"notes": ["In so narrow a gap the coupling may have inverted the bands, which this calculation doesn't check.", "Without the coupling, neither edge is a threefold level that lies clear of the other bands, so no split-off energy is given."]}, "run_times": {"this_property": ["r²SCAN single point, 2 runs (14 atoms): 21 s (3×3×3 k-mesh) and 50 s (80 k-points) on 4 vCPUs (AMD EPYC).", "r²SCAN single point with band energies, 3 runs (14 atoms, 50 k-points): from 12 s to 30 s (both of those: bands at 45 k-points) on 16 vCPUs (AMD EPYC), summing to 58 s.", "r²SCAN+SOC single point with band energies (14 atoms, 50 k-points, with a search for the band edges): 4.9 min on 16 vCPUs (AMD EPYC).", "Together these used 98 vCPU-minutes."]}}